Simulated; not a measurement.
{"formula": "Co3NbO8", "space_group": "Cc", "property": "band gap and magnetic moments under pressure", "method": {"name": "r²SCAN+U (U = 2.3 eV on Co), from cells of slightly less and more volume with the shape and atoms relaxed, at 0 K", "program": "dft", "known_error": "In our tests of r²SCAN on nine mostly stiff crystals without moments, the gap's dE/d ln V was on average 1.0 eV from the measured one and its dE/dP 7 meV per GPa, though a soft crystal's error per GPa can be many times that, and those tests say nothing of a magnet's slopes."}, "notes": ["The remaining notes are on the crystal's structure and ground state.", "In our tests on oxides, the gap in r²SCAN with a U missed measured ones by 0.5 eV on average, and was about as often too wide as too narrow.", "r²SCAN+U can choose the wrong magnetic order, or give one to a crystal that really has none."], "caution": "Some of these results are doubtful; see the notes after them.", "values": {"gap_slope_with_pressure_meV_per_GPa": null, "gap_slope_with_log_volume_eV": null, "least_direct_gap_slope_with_log_volume_eV": 0.32, "log_moment_slope_with_log_volume": 2.16, "hydrostatic_bulk_modulus_GPa": 140}, "structure": {"cell": {"a": 5.659, "b": 9.698, "c": 9.093, "beta": 90.23}, "sites": [["Co", "4a", 0, 0.087, 0], ["Co", "4a", 0.0051, 0.4129, 0.5001], ["Co", "4a", 0.2516, 0.1656, 0.5022], ["Nb", "4a", 0.2451, 0.337, 0.7834], ["O", "4a", 0.0057, 0.0781, 0.3878], ["O", "4a", 0.0333, 0.2542, 0.6194], ["O", "4a", 0.2491, 0.1661, 0.8884], ["O", "4a", 0.2515, 0.3274, 0.3965], ["O", "4a", 0.2537, 0.0001, 0.5994], ["O", "4a", 0.2595, 0.481, 0.6147], ["O", "4a", 0.4788, 0.2575, 0.6152], ["O", "4a", 0.496, 0.0799, 0.3845]], "relaxed_in": "r²SCAN+U (U = 2.3 eV on Co)", "starting_structure": "a calculated one from the Materials Project"}, "ground_state": {"method": "r²SCAN+U", "program": "dft", "energy_above_hull_meV_per_atom": 164, "band_gap_eV": 1.3, "magnetic_order": "antiferromagnetic"}, "notes_on_the_results": {"notes": ["With 2% less and more volume (steps of 0.02 in ln V), and the shape and atoms relaxed, in the same magnetic order, the pressure changes by +2.95 and −2.67 GPa, which is a bulk modulus of 140 GPa. Each 1% of volume changes a by 0.28%, b by 0.29% and c by 0.43%, and the angles too.", "The r²SCAN+U gap changes by −9 meV when squeezed and by −2 meV when stretched. Those make no single slope. The squeezed side alone gives a dE/d ln V of 0.47 eV and the stretched side −0.10, and neither counts as a result.", "The least direct gap changes by −10 meV when squeezed and by +3 meV when stretched, so its dE/d ln V is 0.32 eV and its dE/dP is −2.3 meV per GPa. The two sides differ, so that slope is rough.", "The integral of the spin density's size, which is 0.27 μB per atom, changes by −4.15% when squeezed and by +4.47% when stretched, so d ln m/d ln V is 2.16.", "A slope of under 1 eV in the volume is within the method's error, so even its sign is unsure."]}, "run_times": {"this_property": ["r²SCAN+U relaxation in a fixed cell, 7 runs (24 atoms, 168 k-points, spin-polarised): from 3.3 min (5 steps) to 11 min (7 steps) on 16 vCPUs, summing to 53 min.", "r²SCAN+U single point with band energies, 3 runs (24 atoms, 168 k-points, spin-polarised): from 58 s (bands at 106 k-points) to 2.5 min (bands at 102 k-points) on 16 vCPUs, summing to 5.3 min.", "Together these used 16 vCPU-hours."]}}